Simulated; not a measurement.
{"formula": "CeCdAsO", "space_group": "P4/nmm", "property": "band gap", "method": {"name": "HSE06, without phonons or spin–orbit coupling", "program": "dft", "known_error": "We have no test on such magnets, and in our tests on 44 magnetic insulators of 3d metals HSE06 missed the measured gap by 0.7 eV on average."}, "notes": ["Whether the gap is direct is judged in the zone of the magnetic cell, which is twice as large as the crystal's primitive cell and folds its bands.", "The remaining notes are on the crystal's structure and ground state.", "r²SCAN leaves the 4f electron of trivalent Ce at the Fermi level, which can make an insulator a metal. A partly filled 4f shell has several states in r²SCAN, and a calculation can end in one that is up to 0.1 eV per atom above the lowest.", "r²SCAN can choose the wrong magnetic order, or give one to a crystal that really has none."], "caution": "The crystal's structure or ground state is in some doubt; see the notes after the results.", "values": {"band_gap_eV": 1.82, "gap_type": "direct", "least_direct_gap_eV": 1.82}, "structure": {"origin_choice": 2, "cell": {"a": 4.194, "c": 9.238}, "sites": [["Ce", "2c", 0.25, 0.25, 0.3769], ["Cd", "2a", 0.75, 0.25, 0], ["As", "2c", 0.25, 0.25, 0.8061], ["O", "2b", 0.75, 0.25, 0.5]], "relaxed_in": "r²SCAN", "starting_structure": "a measured one from the Crystallography Open Database"}, "ground_state": {"method": "r²SCAN", "program": "dft", "energy_above_hull_meV_per_atom": 0, "band_gap_eV": 0.61, "magnetic_order": "antiferromagnetic", "kind_of_order_is_decided_in_this_method": false}, "notes_on_the_results": {"notes": ["The remaining notes are on the crystal's structure and ground state.", "The magnetic order is undecided, since the states that were compared may fill their orbitals differently.", "In its magnetic order, a distortion strains the crystal by up to 0.2% and shifts atoms by up to 0.03 Å, which is averaged out in the structure that is given."]}, "run_times": {"this_property": ["HSE06 single point with band energies (16 atoms, 30 k-points, bands at 9 k-points, spin-polarised): 38 min on 16 vCPUs (AMD EPYC)."]}}